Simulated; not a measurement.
{"formula": "RbRhNp2S4", "space_group": "Cmcm", "property": "band gap", "method": {"name": "HSE06, without phonons or spin–orbit coupling", "program": "dft", "known_error": "In our tests HSE06 left no gap in two magnets that are measured to have one of about 1 eV or more."}, "notes": ["The calculation keeps the crystal's symmetry, so it could miss a gap that needs orbitals or charges to order, or atoms to pair.", "Spin–orbit coupling, which is left out, can open a gap in a partly filled 4d or 5d shell.", "The remaining notes are on the crystal's structure and ground state.", "A partly filled 5f shell has several states in r²SCAN, and a calculation can end in one that is up to 0.1 eV per atom above the lowest, with another gap and another ranking of the magnetic orders. In our tests, r²SCAN's volumes for metals with moments on uranium, plutonium or americium ran from 6% too small to 15% too large.", "The ground state's moments on neptunium are the spins alone, without the orbital moments that spin–orbit coupling brings. The real moments on neptunium, and their order, may be quite different, and in many such metals they vanish.", "DFT can miss strong correlation in the 5f bands of neptunium, so the real states at the Fermi level may be quite different.", "r²SCAN can give a metal moments that are too large, or that the real one lacks, and can choose the wrong order."], "caution": "The crystal's structure or ground state is in some doubt; see the notes after the results.", "values": {"band_gap_eV": 0.0}, "structure": {"cell": {"a": 3.899, "b": 14.231, "c": 13.855}, "sites": [["Rb", "4c", 0, 0.1043, 0.25], ["Rh", "4c", 0, 0.8357, 0.25], ["Np", "8f", 0, 0.3656, 0.0624], ["S", "4a", 0, 0, 0], ["S", "4c", 0, 0.425, 0.25], ["S", "8f", 0, 0.2645, 0.6078]], "relaxed_in": "r²SCAN", "starting_structure": "a calculated one from the Alexandria database"}, "ground_state": {"method": "r²SCAN", "program": "dft", "energy_above_hull_meV_per_atom": 68, "band_gap_eV": 0.0, "band_gap_with_spin_orbit_eV": 0.0, "magnetic_order": "ferrimagnetic", "kind_of_order_is_decided_in_this_method": false}, "notes_on_the_results": {"notes": ["Neither spin has a gap at the Fermi level in HSE06.", "The remaining notes are on the crystal's structure and ground state.", "The magnetic order is undecided, since the lowest states are too close to rank with confidence."]}, "run_times": {"this_property": ["HSE06 single point with band energies, 2 runs (16 atoms, 40 k-points, bands at 10 k-points, spin-polarised): 16 to 19 min each on 32 vCPUs.", "PBEsol+U single point, 3 runs (16 atoms, 10 k-points, spin-polarised): 37 s to 4.9 min each on 4 vCPUs (Intel Xeon), summing to 6.6 min.", "PBEsol+U search for the lowest filling of the orbitals (16 atoms, 10 k-points, spin-polarised, light settings): 3.2 min on 4 vCPUs (Intel Xeon).", "Together these used 19 vCPU-hours."]}}